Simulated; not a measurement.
{"formula": "BaLa3Al2", "space_group": "Pmc2_1", "property": "optical response and colour of a metal", "method": {"name": "r²SCAN", "program": "dft", "known_error": "In our tests on 21 metals, its reflectance near 633 nm missed the measured one by 4 percentage points in the median, but by 19 to 28 in copper, TiN and AuAl₂, and in an earlier test by 38 in VN."}, "notes": ["The spectrum is that of independent particles, without local fields or spin–orbit coupling. The free electrons' damping isn't calculated, but taken as 0.1 eV. The transitions between bands are smeared by 0.1 eV, and their lifetimes, which would smooth peaks and dips, are left out.", "A reflectance is a flat surface's at normal incidence, and the colour is that of its mirror reflection in daylight. They and ε are means over polarisations. The film is free-standing and has that mean ε, and the sunlight is AM1.5G. The sphere is far smaller than the wavelength, and a value for a range is a mean over photon energy.", "r²SCAN misplaces the f levels of La, so the transitions from or to them are unreliable.", "The lowest plasmon is taken as the first energy at which ε₁ rises through zero with an ε₂ under 2, or under 5 if that zero is sharp. The strongest peak of energy loss can lie far higher. Over 8 eV ε₁ often grazes zero, so the plasmon can be many eV wide, and another zero could have counted. Its energy hasn't been tested against measurement."], "structure": {"cell": {"a": 5.528, "b": 10.014, "c": 7.054}, "sites": [["Ba", "2a", 0, 0.0486, 0], ["La", "2a", 0, 0.3343, 0.2879], ["La", "2b", 0.5, 0.1731, 0.7167], ["La", "2b", 0.5, 0.4546, -0.002], ["Al", "2a", 0, 0.35, 0.7698], ["Al", "2b", 0.5, 0.1669, 0.2415]], "relaxed_in": "r²SCAN", "starting_structure": "a guess, made by putting other elements into a known structure and scaling its cell"}, "values": {"unscreened_plasma_energy_of_free_electrons_eV": 1.89, "least_unscreened_plasma_energy_over_polarisations_eV": 1.57, "polarisation_of_plasmon_and_onset": "along c", "lowest_plasmon_eV": 10.53, "interband_onset_eV": null, "reflectance_percent": {"450 nm": 61, "550 nm": 61, "633 nm": 59, "650 nm": 59}, "permittivity_at_633_nm": {"ε1": -3.7, "ε2": 23}, "interband_ε2": {"0.5 eV": 54, "0.75 eV": 49, "1 eV": 43, "1.25 eV": 36, "1.5 eV": 29, "2 eV": 23, "3 eV": 9.0, "5 eV": 5.2}, "plasmonic_quality_−ε1/ε2_at_633_nm": 0.16, "colour_CIELAB": {"L*": 82, "a*": -1, "b*": 0, "C*": 1}, "sunlight_absorbed_by_an_opaque_piece_percent": 39, "daylight_through_a_10_nm_film_percent": 21, "width_of_hyperbolic_range_eV": 0.0, "absorption_of_a_small_sphere_in_water_um2_per_um3": {"400 to 700 nm": 18, "700 to 1350 nm": 4.6}, "mean_interband_ε2_from_800_to_2500_nm": 42}, "ground_state": {"method": "r²SCAN", "program": "dft", "energy_above_hull_meV_per_atom": 94, "magnetic_order": "none"}, "notes_on_the_results": {"notes": ["The free electrons' plasma energy is 1.89 eV (1.6 along a, 2.0 along b and 2.1 along c). The plasmon is given for light polarised along c, where the crystal conducts best. That polarisation's ε₁ first rises through zero at 0.33 eV, but with an ε₂ of 74 that is too damped to count as a plasmon. The lowest zero that is sharp, or has little loss, is the plasmon at 10.53 eV.", "For light polarised along c, the ε₂ of the transitions between bands is already over 1 at 0.3 eV, the lowest energy that is looked at, so no onset is given. A clear window, in which it stays under 1 just above the plasmon, is looked for only where the plasmon lies under 5 eV.", "At 633 nm, depending on the polarisation, it reflects 59% along a, 61% along b and 57% along c, a contrast of 4 points.", "The absorption of a small sphere of it in water has no strong, clear peak between 0.5 and 5 eV, but rises to 95 μm² per μm³ by 5 eV. The sphere's plasmon needs ε₁ near −3.5 and a small ε₂.", "From 1.04 eV to 1.36 eV, ε₁ is negative for one polarisation and positive for another. But to count as hyperbolic it has to be larger in size than ε₂ in both, and no such range is 0.05 eV wide. Within that stretch it comes nearest at 1.28 eV, where ε is −2.5 + 35i along a, 2.3 + 40i along b and 2.3 + 33i along c."]}, "run_times": {"this_property": ["r²SCAN single point with independent-particle optics (12 atoms, 144 k-points, 36-point k-mesh for the optics, 238 bands, k·p interpolation between the k-points): 3.1 min on 4 vCPUs (AMD EPYC)."]}}